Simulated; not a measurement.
{"formula": "C16H12Cl3NO3", "space_group": "P-1", "property": "orbital make-up of the electronic states", "method": {"name": "r²SCAN+rVV10, with Löwdin's projections of the states", "program": "our DFT code", "known_error": "In our tests on 61 crystals, our DFT code and VASP agreed within 0.05 eV on a centre and 1 point on a share nine times in ten, but another choice of orbitals often changes a share by 10 to 60% of itself, and typically moves a centre by 0.1 eV, or by 0.3 for an early metal's d and 0.7 for a metal's p."}, "notes": ["Our DFT code projects the states on free atoms' orbitals, made orthogonal by Löwdin's method, and our own script averages over energy, so counts and shares are approximate.", "A shell's centre is the mean energy of the middle 80% of its filled states, over all its element's atoms, and its marks are the means around their 10% and 90% points. Its count includes its share of the bonds, so a formally empty shell has one too.", "Energies are from the valence-band top, and states are counted down to −12 eV. A shell may have gaps between its marks, so its centre is a mean and needn't be a level. Weight in a distant band can pull a mark far out, and the centre too.", "The shares of the highest filled and the lowest empty state are means over any states that are degenerate with them. Those within 0.3 eV can differ, since a flatter band nearby can outweigh that state.", "The rest of the states lies in shells that aren't named, such as most elements' outer s, or in no orbital, as between the atoms.", "The remaining notes are on the crystal's structure and ground state.", "In a crystal of molecules, the gap in r²SCAN+rVV10 was typically 35 to 45% narrower than by G₀W₀ in our tests."], "caution": "Some of these results are doubtful; see the notes after them.", "values": {"filled_shells": {"C 2p": {"electrons_per_atom": 2.7, "centre_eV": -4.99, "lower_mark_eV": -9.4, "upper_mark_eV": -0.9}, "H 1s": {"electrons_per_atom": 0.7, "centre_eV": -5.68, "lower_mark_eV": -9.8, "upper_mark_eV": -2.9}, "O 2p": {"electrons_per_atom": 4.5, "centre_eV": -4.05, "lower_mark_eV": -8.0, "upper_mark_eV": -0.8}, "N 2p": {"electrons_per_atom": 3.4, "centre_eV": -6.18, "lower_mark_eV": -11.4, "upper_mark_eV": -0.8}, "Cl 3p": {"electrons_per_atom": 5.0, "centre_eV": -3.14, "lower_mark_eV": -6.9, "upper_mark_eV": -1.8}}, "shares_within_0.3_eV_of_the_valence_band_top_percent": {"C 2p": 73, "O 2p": 21, "H 1s": 3, "N 2p": 1, "Cl 3p": 1, "the rest": 2}, "shares_within_0.3_eV_of_the_conduction_band_bottom_percent": {"C 2p": 69, "O 2p": 21, "H 1s": 2, "N 2p": 2, "Cl 3p": 1, "the rest": 5}, "shares_of_the_highest_filled_state_percent": {"C 2p": 93, "O 2p": 4, "H 1s": 2, "N 2p": 1, "Cl 3p": 1, "the rest": 1}, "shares_of_the_lowest_empty_state_percent": {"C 2p": 67, "O 2p": 21, "Cl 3p": 2, "N 2p": 2, "H 1s": 2, "the rest": 6}}, "structure": {"cell": {"a": 9.516, "b": 9.696, "c": 10.035, "alpha": 63.84, "beta": 75.57, "gamma": 82.45}, "sites": [["C", "2i", 0.0465, 0.2944, 0.472], ["C", "2i", 0.0634, 0.8018, 0.6723], ["C", "2i", 0.0995, 0.4464, 0.3633], ["C", "2i", 0.1349, 0.2169, 0.595], ["C", "2i", 0.1454, 0.5737, 0.281], ["C", "2i", 0.1533, 0.8292, 0.0656], ["C", "2i", 0.177, 0.1199, 0.3623], ["C", "2i", 0.2015, 0.7236, 0.196], ["C", "2i", 0.2072, 0.9766, 0.9892], ["C", "2i", 0.2839, 0.1624, 0.5381], ["C", "2i", 0.3081, 0.7179, 0.675], ["C", "2i", 0.2924, 0.1078, 0.4233], ["C", "2i", 0.3093, 0.0202, 0.0404], ["C", "2i", 0.3056, 0.7678, 0.2466], ["C", "2i", 0.3437, 0.5532, 0.7783], ["C", "2i", 0.3593, 0.9149, 0.1686], ["H", "2i", 0.0661, 0.695, 0.4737], ["H", "2i", 0.0776, 0.1148, 0.6848], ["H", "2i", 0.0747, 0.7951, 0.0248], ["H", "2i", 0.1427, 0.2953, 0.6438], ["H", "2i", 0.1698, 0.0582, 0.8887], ["H", "2i", 0.1778, 0.0709, 0.2837], ["H", "2i", 0.2972, 0.7893, 0.7362], ["H", "2i", 0.3509, 0.1356, 0.9796], ["H", "2i", 0.344, 0.6849, 0.3462], ["H", "2i", 0.3954, 0.7582, 0.5734], ["H", "2i", 0.3918, 0.0512, 0.3903], ["H", "2i", 0.4416, 0.9463, 0.2073], ["O", "2i", 0.0595, 0.8648, 0.7537], ["O", "2i", 0.1776, 0.7226, 0.6281], ["O", "2i", 0.3874, 0.1565, 0.5937], ["N", "2i", 0.0496, 0.1953, 0.3933], ["Cl", "2i", 0.2121, 0.4876, 0.954], ["Cl", "2i", 0.3476, 0.4274, 0.6907], ["Cl", "2i", 0.5179, 0.5551, 0.81]], "relaxed_in": "r²SCAN+rVV10", "starting_structure": "a measured one from the Crystallography Open Database"}, "ground_state": {"method": "r²SCAN+rVV10", "program": "our DFT code", "energy_above_hull_meV_per_atom": 353, "magnetic_order": "none"}, "notes_on_the_results": {"notes": ["What a shell has below the lowest energy that is counted, as in the 2s bands of N, O and F, is left out, so its count can be short. That limit may run through a band here, so the marks and centres of N 2p may depend on it."]}, "run_times": {"this_property": ["Our DFT code, r²SCAN+rVV10 single point with density of states (70 atoms, 3×3×3 k-mesh, 294-point k-mesh for the density of states): 2.8 min on 16 vCPUs (AMD EPYC)."]}}